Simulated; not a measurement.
{"subject": "A step of wet etching: the Si–Ge bond of SiH(OH)₂–GeH₃, attacked in water by HF₂⁻ with NH₄⁺, with 3 further water molecules", "context": "The cluster is a free molecule that stands for one site of SiGe, with no lattice to hold it. The etchant is met in buffered HF. Clusters and etchants are crossed systematically, so this needn't be a workable etch, and one step's rate isn't a film's etch rate.", "cluster_smiles": "O[SiH:1](O)[GeH3:2]", "etchant_smiles": "[F-:3].F.[NH4+]", "numbered_atoms": "1 is the centre, 2 leaves it, and 3 or an atom like it attacks. Protons on N, O, S and halogens are free to move, so the names are of the starting forms.", "total_charge": 0, "method": {"search": "A learned potential (OrbMol-v2), with a correction for the solvent that we fitted to DFT, searched at random for the complexes, intermediates and saddles, with protons passing directly or by way of the other molecules. It kept only paths on which the named etchant breaks the named bond, though a water may bind the centre too, and which leave the cluster's other bonds whole. So an attack by another of the molecules, on another bond or on a capping group may be faster. Most of that search ran on a quicker network that we taught to copy the potential, which then refined the lowest. All structures are closed shells, so no path by way of radicals, or of the solid's own electrons and holes, was searched.", "structures_and_vibrations": "B3LYP-D4 in PySCF, in a C-PCM continuum of water with SMD's radii (but at least 2 Å for metals), then converged the lowest candidates, followed each saddle downhill to both its ends by relaxations in short steps, and gave the vibrations, by differences of its forces. Its basis is def2-SVP on H to F, and def2-TZVP on heavier atoms without the main groups' f functions, with diffuse functions on N, chalcogens and halogens. Every structure, vibration and energy here is from DFT or beyond. ", "energies": "Final energies are single points by PySCF, in the def2-TZVPD basis with density fitting, in SMD's continuum of water at 25 °C, with SMD18's radii for Br and I and at least 2 Å for each metal. Elements past Kr have def2's scalar-relativistic core potentials, and there is no other relativity, no spin–orbit coupling and no counterpoise correction. The second continuum is C-PCM, with 1.2 times the van der Waals radii (1.32 Å for H, and at least 2.4 Å for metals) and no surface tensions. The values in a vacuum are on the same structures. There most ions with two or more negative charges don't bind their last electrons, which only the basis holds in. CCSD(T) is a composite estimate of its basis limit in a vacuum, with ωB97M-V's solvation energy added: Hartree–Fock in quadruple zeta, MP2's correlation extrapolated from triple and quadruple zeta (both by PySCF), and Psi4's DLPNO-CCSD(T) less its local MP2 in triple zeta, with its normal cut-offs, but for a tight one on pairs and looser ones on triples. The bases are jun-cc-pV(n+d)Z for H, B to F and Al to Cl, cc-pwCVnZ for the d block, and aug-cc-pwCVnZ less its highest diffuse shell for the heavier p block, with core potentials from Cu on. The d block's outer cores and the heavier p block's d shells are correlated, and other cores are frozen. On 14 small reactions of ours, the local approximation was 0.014 eV (0.6% of their mean size) from canonical CCSD(T) on average, and at most 0.04 eV (3%), and bound every complex a little too weakly.", "charges_and_bond_orders": "Charges, Wiberg's bond orders (both in intrinsic atomic orbitals) and frontier levels are ωB97M-V's in SMD. Atoms are numbered by their lines in that point's own structure, and angles are in degrees.", "free_energies": "A free energy adds to each method's energy the zero-point and thermal terms of a rigid rotor and harmonic oscillator, with Grimme's free-rotor entropy for soft modes, at 1 mol/L. Each state is the lowest arrangement that was found for it, with no symmetry number or entropy of conformers, so values are for one bond. Changes of conformer and of hydrogen bonds, the moves of protons away from an intermediate's centre or within the reactants' and products' complexes, and a metal's uptake of water are all taken to be fast.", "barriers_and_rates": "The barrier is the largest rise in free energy along the path, from the separate reactants, their complex, or any intermediate that is reached before that rise's top. B3LYP-D4, with estimated thermal terms, judges which minima off the path are so reached. But where such a minimum seemed deep enough to raise the barrier, and its way in lay within about 30 kJ/mol of that top, ωB97M-V at 25 °C settles it for all methods. Every method's barrier is along the path that is lowest by ωB97M-V, which needn't be its own lowest. Rates are Eyring's, with no tunnelling or recrossing. The continuum is that of pure water at 25 °C at every temperature, which is a rough stand-in for a hot or concentrated bath, and its own entropy is counted in the energy. Bringing molecules together costs a gas's entropy here, so a barrier from the separate reactants probably grows too fast with temperature, by roughly 15 kJ/mol in 100 K, and these rates give no reliable activation energy."}, "known_errors": "These calculations missed their check against measurements, in every method. On 31 measured rates of molecules in water, ωB97M-V's barriers are 13 kJ/mol (17%) off on average, which is over a hundredfold in rate. It orders 49 of 53 clearly different pairs of molecules' rates rightly, but its differences are about as far off as the measured ones are large. Against 19 etch rates of Si, Ge and their compounds, each taken as one site's barrier, it's 27 kJ/mol (30%) off, and orders only 16 of 21 clear pairs rightly, so it doesn't predict selectivities. Its 22 activation energies are 30 kJ/mol (51%) too low on average. No molecule tested an oxidation, fluoride's attack on Si, or any bond of Si or Ge but Si–O, and nothing tested HfO₂, ZrO₂, a low-k film or any III–V compound but AlN. For bonds of Ge, ωB97M-V rightly makes SiGe slower than Si in TMAH, but with a barrier 40 kJ/mol (46%) too high. That of Ge in H₂O₂ is 57 (83%) too high, which wrongly makes it slower than Si there, though it really etches far faster. In our own tests, three new searches in place of the one, with an earlier and less thorough way of following them up, moved 102 barriers by 4 kJ/mol (6%) on average, 13 of them by over 10, and by at most 26. Converging and vibrating the structures again in a triple-zeta basis on every atom moved 21 smaller cases' barriers by 1.2 kJ/mol (1.4%) on average, and by at most 4. The forces leave out the grid's response. Adding it, on a finer grid, moved 34 structures' free energies by 0.3 kJ/mol on average (0.4% of a typical barrier), and by at most 3.", "separate_reactants": {"about": "The zero of every level is the cluster alone at 1 mol/L, and the etchant together with its waters at 1 mol/L, each in the continuum. That leaves out the coming together of HF₂⁻ and NH₄⁺ from a dilute bath, whose free energy is +11 kJ/mol by ωB97M-V at 1 mol/L, from three waters round each.", "cluster": {"centre": "Si2", "centre's_charge": 1.28, "centre's_neighbours": [{"atoms": "Si2–Ge4", "group": "GeH₃, which leaves", "length_ang": 2.392, "bond_order": 0.92, "charge": 0.14}, {"atoms": "Si2–O1", "group": "OH", "length_ang": 1.658, "bond_order": 0.75, "charge": -0.91, "hydrogen_bonds_accepted": 0, "angle_from_the_leaving_atom": 110}, {"atoms": "Si2–O3", "group": "OH", "length_ang": 1.658, "bond_order": 0.75, "charge": -0.91, "hydrogen_bonds_accepted": 0, "angle_from_the_leaving_atom": 111}, {"atoms": "Si2–H6", "group": "H", "length_ang": 1.477, "bond_order": 0.89, "charge": -0.18, "angle_from_the_leaving_atom": 115}], "highest_filled_eV": -9.667, "lowest_empty_eV": 0.887}, "etchant_with_its_waters": {"molecules": "HF₂⁻ + NH₄⁺ + 3 H₂O", "highest_filled_eV": -11.541}}, "mechanism": "associative: the centre takes a new group, and the bond breaks afterwards", "lowest_path_found": [{"point": "the reactants' complex", "molecules": "GeSiH₆O₂ + HF₂⁻ + NH₄⁺ + 3 H₂O", "free_energy_at_25_C_kJ_per_mol": {"ωB97M-V": 20.5, "PBE0-D3(BJ)": 12.9, "r²SCAN-D4": 14.1, "LC-ωPBE-D3(BJ)": 18.6, "ωB97M-V in C-PCM": 15.0}, "energy_without_thermal_terms_by_ωB97M-V_kJ_per_mol": -38.1, "centre": "Si2", "centre's_charge": 1.25, "centre's_neighbours": [{"atoms": "Si2–Ge4", "group": "GeH₃, which leaves", "length_ang": 2.388, "bond_order": 0.93, "charge": 0.16}, {"atoms": "Si2–O1", "group": "OH", "length_ang": 1.653, "bond_order": 0.76, "charge": -0.91, "hydrogen_bonds_accepted": 1, "angle_from_the_leaving_atom": 105}, {"atoms": "Si2–O3", "group": "OH", "length_ang": 1.654, "bond_order": 0.76, "charge": -0.91, "hydrogen_bonds_accepted": 1, "angle_from_the_leaving_atom": 111}, {"atoms": "Si2–H12", "group": "H", "length_ang": 1.483, "bond_order": 0.88, "charge": -0.19, "angle_from_the_leaving_atom": 115}]}, {"point": "saddle 1", "what": "Between the two ends of its descents, Si2–F6 forms.", "unstable_mode_per_cm": "120i", "that_mode_mostly_changes": ["Si2–F6"], "free_energy_at_25_C_kJ_per_mol": {"ωB97M-V": 52.6, "PBE0-D3(BJ)": 51.8, "r²SCAN-D4": 46.0, "LC-ωPBE-D3(BJ)": 52.8, "ωB97M-V in C-PCM": 60.6}, "energy_without_thermal_terms_by_ωB97M-V_kJ_per_mol": -15.1, "centre": "Si2", "centre's_charge": 1.28, "centre's_neighbours": [{"atoms": "Si2–Ge4", "group": "GeH₃, which leaves", "length_ang": 2.387, "bond_order": 0.91, "charge": 0.15}, {"atoms": "Si2–O1", "group": "OH", "length_ang": 1.702, "bond_order": 0.67, "charge": -0.95, "hydrogen_bonds_accepted": 0, "angle_from_the_leaving_atom": 97}, {"atoms": "Si2–O3", "group": "OH", "length_ang": 1.688, "bond_order": 0.68, "charge": -0.89, "hydrogen_bonds_accepted": 1, "angle_from_the_leaving_atom": 118}, {"atoms": "Si2–F6", "group": "F", "length_ang": 2.192, "bond_order": 0.21, "charge": -0.67, "hydrogen_bonds_accepted": 1, "angle_from_the_leaving_atom": 82}, {"atoms": "Si2–H12", "group": "H", "length_ang": 1.479, "bond_order": 0.86, "charge": -0.21, "angle_from_the_leaving_atom": 121}]}, {"point": "intermediate 1", "what": "an adduct", "molecules": "GeSiH₆O₂F⁻ + HF + NH₄⁺ + 3 H₂O", "free_energy_at_25_C_kJ_per_mol": {"ωB97M-V": 29.3, "PBE0-D3(BJ)": 32.5, "r²SCAN-D4": 27.6, "LC-ωPBE-D3(BJ)": 32.0, "ωB97M-V in C-PCM": 29.6}, "energy_without_thermal_terms_by_ωB97M-V_kJ_per_mol": -32.0, "centre": "Si2", "centre's_charge": 1.3, "centre's_neighbours": [{"atoms": "Si2–Ge4", "group": "GeH₃, which leaves", "length_ang": 2.407, "bond_order": 0.89, "charge": 0.12}, {"atoms": "Si2–O1", "group": "OH", "length_ang": 1.696, "bond_order": 0.68, "charge": -0.87, "hydrogen_bonds_accepted": 1, "angle_from_the_leaving_atom": 123}, {"atoms": "Si2–O3", "group": "OH", "length_ang": 1.823, "bond_order": 0.5, "charge": -0.82, "hydrogen_bonds_accepted": 1, "angle_from_the_leaving_atom": 89}, {"atoms": "Si2–F6", "group": "F", "length_ang": 1.795, "bond_order": 0.41, "charge": -0.64, "hydrogen_bonds_accepted": 1, "angle_from_the_leaving_atom": 90}, {"atoms": "Si2–H12", "group": "H", "length_ang": 1.484, "bond_order": 0.85, "charge": -0.22, "angle_from_the_leaving_atom": 121}]}, {"point": "saddle 2", "what": "Between the two ends of its descents, Si2–Ge4 breaks.", "unstable_mode_per_cm": "107i", "that_mode_mostly_changes": ["Si2–Ge4"], "free_energy_at_25_C_kJ_per_mol": {"ωB97M-V": 46.7, "PBE0-D3(BJ)": 47.4, "r²SCAN-D4": 38.2, "LC-ωPBE-D3(BJ)": 67.1, "ωB97M-V in C-PCM": 53.7}, "energy_without_thermal_terms_by_ωB97M-V_kJ_per_mol": -20.2, "centre": "Si2", "centre's_charge": 1.61, "centre's_neighbours": [{"atoms": "Si2–Ge4", "group": "GeH₃, which leaves", "length_ang": 3.061, "bond_order": 0.32, "charge": -0.31}, {"atoms": "Si2–O1", "group": "OH", "length_ang": 1.667, "bond_order": 0.71, "charge": -0.88, "hydrogen_bonds_accepted": 1, "angle_from_the_leaving_atom": 83}, {"atoms": "Si2–O3", "group": "OH", "length_ang": 1.65, "bond_order": 0.74, "charge": -0.88, "hydrogen_bonds_accepted": 1, "angle_from_the_leaving_atom": 87}, {"atoms": "Si2–F5", "group": "F", "length_ang": 1.655, "bond_order": 0.55, "charge": -0.63, "hydrogen_bonds_accepted": 0, "angle_from_the_leaving_atom": 177}, {"atoms": "Si2–H12", "group": "H", "length_ang": 1.466, "bond_order": 0.84, "charge": -0.2, "angle_from_the_leaving_atom": 80}]}, {"point": "intermediate 2", "what": "an intermediate with the bond broken and a new group on the centre", "molecules": "SiH₃O₂F + GeH₃⁻ + F⁻ + NH₄⁺ + H₃O⁺ + 2 H₂O", "free_energy_at_25_C_kJ_per_mol": {"ωB97M-V": 20.6, "PBE0-D3(BJ)": 19.1, "r²SCAN-D4": 8.9, "LC-ωPBE-D3(BJ)": 40.6, "ωB97M-V in C-PCM": 23.8}, "energy_without_thermal_terms_by_ωB97M-V_kJ_per_mol": -40.6, "centre": "Si2", "centre's_charge": 1.73, "centre's_neighbours": [{"atoms": "Si2–Ge4", "group": "GeH₃, which leaves", "length_ang": 6.182, "bond_order": 0, "charge": -0.33}, {"atoms": "Si2–O1", "group": "OH", "length_ang": 1.632, "bond_order": 0.76, "charge": -0.91, "hydrogen_bonds_accepted": 1, "angle_from_the_leaving_atom": 42}, {"atoms": "Si2–O3", "group": "OH", "length_ang": 1.615, "bond_order": 0.83, "charge": -0.94, "hydrogen_bonds_accepted": 0, "angle_from_the_leaving_atom": 82}, {"atoms": "Si2–F6", "group": "F", "length_ang": 1.625, "bond_order": 0.61, "charge": -0.6, "hydrogen_bonds_accepted": 0, "angle_from_the_leaving_atom": 94}, {"atoms": "Si2–H12", "group": "H", "length_ang": 1.464, "bond_order": 0.86, "charge": -0.2, "angle_from_the_leaving_atom": 151}]}, {"point": "saddle 3", "what": "Between the two ends of its descents, H27 moves from O10 to Ge4.", "unstable_mode_per_cm": "983i", "that_mode_mostly_changes": ["O10–H27", "Ge4–H27"], "free_energy_at_25_C_kJ_per_mol": {"ωB97M-V": 20.3, "PBE0-D3(BJ)": 16.9, "r²SCAN-D4": 3.7, "LC-ωPBE-D3(BJ)": 35.3, "ωB97M-V in C-PCM": 21.6}, "energy_without_thermal_terms_by_ωB97M-V_kJ_per_mol": -33.6, "note": "By ωB97M-V, with the thermal terms, it lies under a neighbouring minimum, and so is no barrier from that side.", "centre": "Si2", "centre's_charge": 1.73, "centre's_neighbours": [{"atoms": "Si2–Ge4", "group": "GeH₃, which leaves", "length_ang": 6.144, "bond_order": 0, "charge": -0.16}, {"atoms": "Si2–O1", "group": "OH", "length_ang": 1.633, "bond_order": 0.76, "charge": -0.91, "hydrogen_bonds_accepted": 1, "angle_from_the_leaving_atom": 43}, {"atoms": "Si2–O3", "group": "OH", "length_ang": 1.614, "bond_order": 0.83, "charge": -0.95, "hydrogen_bonds_accepted": 0, "angle_from_the_leaving_atom": 81}, {"atoms": "Si2–F6", "group": "F", "length_ang": 1.625, "bond_order": 0.6, "charge": -0.6, "hydrogen_bonds_accepted": 0, "angle_from_the_leaving_atom": 94}, {"atoms": "Si2–H12", "group": "H", "length_ang": 1.465, "bond_order": 0.86, "charge": -0.21, "angle_from_the_leaving_atom": 150}], "other_changing_bonds": [{"atoms": "Ge4–H27", "length_ang": 1.906, "bond_order": 0.49}, {"atoms": "O10–H27", "length_ang": 1.197, "bond_order": 0.43}]}, {"point": "the products' complex", "molecules": "SiH₃O₂F + GeH₄ + F⁻ + NH₄⁺ + 3 H₂O", "free_energy_at_25_C_kJ_per_mol": {"ωB97M-V": -97.2, "PBE0-D3(BJ)": -85.6, "r²SCAN-D4": -98.8, "LC-ωPBE-D3(BJ)": -88.6, "ωB97M-V in C-PCM": -92.9}, "energy_without_thermal_terms_by_ωB97M-V_kJ_per_mol": -151.1, "centre": "Si2", "centre's_charge": 1.73, "centre's_neighbours": [{"atoms": "Si2–Ge4", "group": "GeH₄, which leaves", "length_ang": 6.244, "bond_order": 0, "charge": 0.39}, {"atoms": "Si2–O1", "group": "OH", "length_ang": 1.63, "bond_order": 0.76, "charge": -0.92, "hydrogen_bonds_accepted": 1}, {"atoms": "Si2–O3", "group": "OH", "length_ang": 1.613, "bond_order": 0.84, "charge": -0.95, "hydrogen_bonds_accepted": 0}, {"atoms": "Si2–F6", "group": "F", "length_ang": 1.625, "bond_order": 0.6, "charge": -0.6, "hydrogen_bonds_accepted": 0}, {"atoms": "Si2–H12", "group": "H", "length_ang": 1.467, "bond_order": 0.85, "charge": -0.22}], "imaginary_modes_counted_as_real_per_cm": ["7i"]}], "barrier": {"at_25_C_kJ_per_mol": {"ωB97M-V": 52.6, "PBE0-D3(BJ)": 51.8, "r²SCAN-D4": 46.0, "LC-ωPBE-D3(BJ)": 67.1, "ωB97M-V in C-PCM": 60.6}, "range_over_the_methods_kJ_per_mol": 21.1, "that_range_as_percent_of_ωB97M-V's_barrier": 40, "by_ωB97M-V_it_runs": "from the separate reactants to saddle 1", "its_parts_by_ωB97M-V_kJ_per_mol": {"energy_in_a_vacuum": -14.9, "the_continuum": -0.2, "zero_point_energy": 12.2, "thermal_enthalpy": -3.3, "minus_T_times_entropy": 58.8}, "the_same_rise_by_the_structures'_B3LYP-D4_kJ_per_mol": 55.8}, "rates": [{"celsius": 25, "barrier_by_ωB97M-V_kJ_per_mol": 52.6, "log10_of_the_rate_per_second_with_1_mol_per_L_of_etchant_with_its_parts_together": {"ωB97M-V": 3.6, "PBE0-D3(BJ)": 3.7, "r²SCAN-D4": 4.7, "LC-ωPBE-D3(BJ)": 1.0, "ωB97M-V in C-PCM": 2.2}}, {"celsius": 80, "barrier_by_ωB97M-V_kJ_per_mol": 63.8, "log10_of_the_rate_per_second_with_1_mol_per_L_of_etchant_with_its_parts_together": {"ωB97M-V": 3.4, "PBE0-D3(BJ)": 3.5, "r²SCAN-D4": 4.4, "LC-ωPBE-D3(BJ)": 1.3, "ωB97M-V in C-PCM": 2.2}}], "net_reaction": {"about": "That bond's reaction with the neutral reagent, between separate molecules in the continuum with no explicit water, each at 1 mol/L but for water, which is pure. Against eight measured equilibria, ωB97M-V's net reactions are 28 kJ/mol (109%) too favourable for the four in which HF replaces a borate's OH, and 6 (47%) off on average for the rest. Against the NBS tables (Wagman et al., J. Phys. Chem. Ref. Data 11, Suppl. 2, 1982), ωB97M-V in SMD hydrates a lone HF 14 kJ/mol (43%) too weakly, and a water 4 kJ/mol (16%) too strongly, which by itself makes the side with HF too high.", "smiles": "F + O[SiH](O)[GeH3] >> O[SiH](O)F + [GeH4]", "free_energy_at_25_C_kJ_per_mol": {"ωB97M-V": -149.4, "PBE0-D3(BJ)": -131.7, "r²SCAN-D4": -147.5, "LC-ωPBE-D3(BJ)": -139.3, "CCSD(T)": -146.2, "ωB97M-V in C-PCM": -151.3}, "energy_without_thermal_terms_by_ωB97M-V_kJ_per_mol": -141.1}, "other_saddles_or_held_points": {"about": "These are the structures' own B3LYP-D4 energies, with no thermal terms, above the reactants' complex. None is on the paths above.", "list": [{"between": ["intermediate 2", "an intermediate with the bond broken and a new group on the centre"], "is_a_saddle": true, "energy_kJ_per_mol": 41.7, "changing_bonds_ang": ["O–H 1.29", "O–H 1.14"]}]}, "starts_in_the_search": 9438, "series": ["Si–GeH₃, with H or OH on the centre, in which what changes is the number of OH groups on the centre", "SiH(OH)₂–GeH₃ with each etchant"], "structures_ang": {"the separate cluster": ["O -0.442 -1.701 1.087", "Si 0.398 -0.875 -0.080", "O 1.960 -0.558 0.377", "Ge -0.744 1.148 -0.652", "H -0.823 -1.207 1.831", "H 0.532 -1.844 -1.187", "H 2.138 0.203 0.952", "H -0.826 2.081 0.575", "H -0.011 1.902 -1.780", "H -2.182 0.850 -1.123"], "the reactants' complex": ["O -0.691 1.714 -0.098", "Si 0.724 1.622 -0.948", "O 1.703 0.406 -0.399", "Ge 0.078 1.233 -3.214", "F -0.736 2.692 2.276", "F -0.265 1.031 3.774", "N 0.984 -0.803 2.149", "O -2.491 -0.347 -0.277", "O -0.838 -2.313 0.568", "O 1.140 -2.031 -1.306", "H -0.700 2.108 0.823", "H 1.495 2.871 -0.733", "H 1.554 -0.512 -0.772", "H -0.611 2.478 -3.813", "H -0.919 0.058 -3.293", "H 1.293 0.889 -4.101", "H -0.500 1.850 3.060", "H 0.280 -1.444 1.726", "H 0.522 -0.148 2.817", "H 1.705 -1.346 2.635", "H 1.413 -0.264 1.374", "H -2.701 -0.436 -1.220", "H -1.882 0.430 -0.227", "H -1.323 -3.124 0.782", "H -1.516 -1.654 0.257", "H 0.435 -2.279 -0.658", "H 1.847 -2.682 -1.180"], "saddle 1": ["O 1.514 -2.196 2.687", "Si 0.055 -1.489 2.171", "O 0.382 0.103 2.630", "Ge 0.262 -2.033 -0.144", "F -0.091 2.371 -0.783", "F -1.789 -0.540 1.459", "N 1.929 1.534 0.702", "O 0.143 1.314 -3.201", "O -2.090 1.022 -0.374", "O -2.056 -0.224 -2.674", "H 1.710 -2.123 3.634", "H -0.950 -2.163 3.022", "H -0.405 0.664 2.536", "H 1.346 -3.105 -0.413", "H -1.051 -2.559 -0.766", "H 0.669 -0.785 -0.960", "H 2.525 0.895 0.166", "H 1.496 1.017 1.497", "H 1.152 1.904 0.082", "H -2.161 0.488 -1.233", "H 2.501 2.306 1.057", "H 0.966 0.802 -3.226", "H 0.136 1.745 -2.307", "H -1.941 0.343 0.418", "H -1.235 1.612 -0.494", "H -1.230 0.238 -2.976", "H -1.786 -1.142 -2.511"], "intermediate 1": ["O -0.806 1.447 0.671", "Si -1.965 0.460 -0.078", "O -2.084 -0.573 1.420", "Ge -1.384 -1.496 -1.354", "F -0.478 -2.130 2.204", "F -1.826 1.460 -1.562", "N 2.259 -0.421 -1.124", "O 0.761 1.631 -2.380", "O 0.887 1.388 2.796", "O 1.892 -0.894 1.594", "H -0.508 2.184 0.117", "H -3.380 0.886 0.059", "H -2.473 -0.130 2.191", "H -1.077 -1.195 -2.840", "H -0.154 -2.254 -0.803", "H -2.544 -2.524 -1.349", "H -1.198 -1.422 1.847", "H 2.062 -1.298 -1.617", "H 1.096 -1.442 1.765", "H 1.666 0.338 -1.535", "H 3.248 -0.185 -1.256", "H -0.202 1.586 -2.192", "H 0.837 1.532 -3.341", "H 0.226 1.447 2.062", "H 1.396 2.211 2.744", "H 1.681 -0.049 2.057", "H 2.067 -0.558 -0.096"], "saddle 2": ["O -0.130 -2.370 -0.468", "Si -1.257 -1.944 0.684", "O -0.984 -0.569 1.553", "Ge -2.310 -0.116 -1.533", "F -0.684 -2.990 1.833", "F 1.324 2.344 1.168", "N 1.362 1.185 -1.313", "O 1.538 0.142 2.027", "O 2.366 -1.242 -0.055", "O -1.347 2.034 1.066", "H -0.298 -1.946 -1.325", "H -2.630 -2.445 0.574", "H -1.243 0.338 1.231", "H -2.995 -0.606 -2.885", "H -1.414 1.027 -2.211", "H -3.483 0.857 -1.075", "H 1.479 1.189 1.660", "H 0.389 1.022 -1.617", "H 1.813 0.279 -1.083", "H 1.879 1.655 -2.063", "H 1.361 1.770 -0.446", "H 0.591 -0.186 1.994", "H 1.997 -0.393 1.307", "H 3.154 -1.805 -0.096", "H 1.588 -1.828 -0.202", "H -1.675 2.324 0.201", "H -0.390 2.274 1.077"], "intermediate 2": ["O 1.089 -0.505 -1.915", "Si 0.694 0.799 -2.813", "O -0.853 1.244 -2.682", "Ge -0.359 -1.297 2.907", "F -1.916 1.322 -0.369", "F 1.644 2.014 -2.301", "N 0.195 2.025 1.143", "O 2.054 -0.077 0.522", "O -0.868 -2.395 -1.422", "O -2.219 -1.009 0.289", "H -2.111 -0.003 0.008", "H 1.000 0.560 -4.225", "H -1.298 1.290 -1.779", "H 1.161 -1.651 2.524", "H 0.013 0.019 3.729", "H -0.410 -2.271 4.165", "H -1.726 -1.572 -0.409", "H 1.480 -0.387 -1.001", "H -0.038 1.963 2.140", "H 0.950 1.340 0.931", "H 0.517 2.975 0.930", "H 1.817 -0.728 1.216", "H 3.015 0.044 0.592", "H -0.142 -1.779 -1.679", "H -1.347 -2.588 -2.244", "H -0.656 1.795 0.567", "H -1.685 -1.130 1.174"], "saddle 3": ["O 1.096 -0.498 -1.931", "Si 0.664 0.799 -2.824", "O -0.884 1.229 -2.666", "Ge -0.385 -1.299 2.855", "F -1.878 1.384 -0.355", "F 1.610 2.026 -2.332", "N 0.224 2.062 1.127", "O 2.073 -0.061 0.505", "O -0.824 -2.439 -1.409", "O -2.198 -1.007 0.355", "H -2.094 -0.035 0.064", "H 0.949 0.557 -4.240", "H -1.308 1.303 -1.748", "H 1.126 -1.666 2.527", "H -0.116 -0.030 3.757", "H -0.632 -2.370 3.987", "H -1.728 -1.562 -0.339", "H 1.488 -0.372 -1.020", "H -0.009 2.031 2.125", "H 0.970 1.364 0.931", "H 0.560 3.001 0.890", "H 1.846 -0.728 1.183", "H 3.034 0.058 0.565", "H -0.116 -1.806 -1.673", "H -1.302 -2.641 -2.228", "H -0.634 1.828 0.553", "H -1.530 -1.126 1.341"], "the products' complex": ["O 0.985 -0.430 -1.994", "Si 0.401 0.776 -2.923", "O -1.095 1.246 -2.546", "Ge 0.213 -1.545 2.870", "F -1.729 1.478 -0.137", "F 1.454 1.986 -2.663", "N 0.525 2.236 1.012", "O 2.483 0.352 0.205", "O -0.598 -2.320 -1.125", "O -2.490 -0.972 0.243", "H -2.214 -0.016 0.163", "H 0.464 0.490 -4.361", "H -1.372 1.354 -1.571", "H 0.954 -1.962 4.154", "H 0.024 -0.020 2.862", "H -1.166 -2.228 2.832", "H -1.319 -1.864 -0.610", "H 2.005 -0.001 -0.581", "H 0.429 2.271 2.031", "H 1.276 1.551 0.759", "H 0.785 3.167 0.671", "H 1.031 -1.976 1.642", "H 2.489 -0.383 0.839", "H 0.372 -1.172 -1.689", "H -1.051 -2.779 -1.849", "H -0.396 1.938 0.574", "H -2.459 -1.175 1.191"]}, "run_times": ["search by a learned potential (OrbMol-v2) plus a model of solvation (27 atoms): 944 s on 32 vCPUs (AMD EPYC).", "convergence of saddles, with the descents to their ends, by B3LYP-D4 in C-PCM water, in PySCF, 5 runs (27 atoms): 698 to 1,469 s each on 8 vCPUs (AMD EPYC, Intel Xeon).", "relaxation of the lowest candidates by B3LYP-D4 in C-PCM water, in PySCF, 5 runs (27 atoms): 334 to 469 s each on 8 vCPUs (AMD EPYC, Intel Xeon).", "vibrations by B3LYP-D4 in C-PCM water, in PySCF, 8 runs (17 to 27 atoms): 161 to 1,421 s each on 16 vCPUs (AMD EPYC, Intel Xeon).", "def2-TZVPD single points in PySCF, in four functionals in SMD water, and in ωB97M-V also in C-PCM and a vacuum, 14 runs (2 to 27 atoms): 11 to 1,376 s each on 4 vCPUs (AMD EPYC).", "search by a learned potential (OrbMol-v2) plus a model of solvation, 4 runs (2 to 10 atoms): 11 to 215 s each on 4 vCPUs (AMD EPYC).", "relaxation of the lowest candidates by B3LYP-D4 in C-PCM water, in PySCF, 5 runs (2 to 17 atoms): 12 to 150 s each on 4 vCPUs (AMD EPYC).", "vibrations by B3LYP-D4 in C-PCM water, in PySCF, 4 runs (2 to 10 atoms): 7 to 94 s each on 4 vCPUs (AMD EPYC).", "search by a learned potential (OrbMol-v2) plus a model of solvation (17 atoms): 483 s on 16 vCPUs (AMD EPYC)."]}